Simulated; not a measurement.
{"formula": "C6H8N2", "space_group": "P2_1/c", "property": "refractive index and optical absorption", "method": {"name": "r²SCAN+rVV10 by independent particles, moved to HSE06's gap, without excitons, local fields, phonons or spin–orbit coupling", "program": "dft", "known_error": "In our tests on three crystals of molecules or rare-gas atoms the refractive index was 6 to 9% too high, partly because their relaxed cells are denser than the measured ones."}, "notes": ["Local fields, which are strong in a molecule or a molecular ion, would lower the index most along its bonds, and can halve the birefringence.", "The onsets rest on HSE06's gap, which is too narrow in such crystals, and leave out excitons, which lower a real edge and so take back much of that error, or reverse it. In our two tests, that gap lay 0.3 and 0.4 eV above the measured edge of absorption.", "Coordinates of k are in the reciprocal axes of the conventional cell.", "The remaining notes are on the crystal's structure and ground state.", "In a crystal of molecules, the gap in r²SCAN+rVV10 was typically 35 to 45% narrower than by G₀W₀ in our tests."], "caution": "The crystal's structure or ground state is in some doubt; see the notes after the results.", "values": {"refractive_index_at_long_wavelengths": 1.72, "electronic_permittivity": 2.97, "refractive_index_at_589_nm": 1.76, "refractive_index_at_589_nm_by_polarisation": {"along b": 1.71, "at 6° from a": 1.72, "nearly perpendicular to the ab plane": 1.84}, "birefringence_at_long_wavelengths": 0.113, "birefringence_at_589_nm": 0.126, "abbe_number": 28, "onset_of_direct_absorption_at_1_per_μm_eV": 4.25, "onset_above_band_gap_eV": 0.24, "onset_of_direct_absorption_at_10_per_μm_eV": 5.06, "direct_absorption_at_589_nm_per_μm": 0, "efficiency_of_an_ideal_solar_cell_0.5_μm_thick_by_direct_absorption_percent": 0.0}, "structure": {"cell": {"a": 5.441, "b": 4.861, "c": 10.626, "beta": 106.1}, "sites": [["C", "4e", 0.0217, 0.0473, 0.125], ["C", "4e", 0.1771, 0.1869, 0.0612], ["C", "4e", 0.3709, 0.1078, 0.631], ["H", "4e", 0.0433, 0.0863, 0.2284], ["H", "4e", 0.333, 0.594, 0.0845], ["H", "4e", 0.3717, 0.0901, 0.7334], ["H", "4e", 0.4383, 0.6678, 0.8735], ["N", "4e", 0.1533, 0.1368, 0.9345]], "relaxed_in": "r²SCAN+rVV10", "starting_structure": "a measured one from the Crystallography Open Database"}, "ground_state": {"method": "r²SCAN+rVV10", "program": "dft", "energy_above_hull_meV_per_atom": 165, "magnetic_order": "none"}, "notes_on_the_results": {"notes": ["Every transition is moved up by 1.24 eV, which makes the least direct gap 4.22 eV, as in HSE06. The band gap in HSE06 is 4.01 eV, and without phonons nothing is absorbed between the two.", "The transition across r²SCAN+rVV10's least direct gap, at the zone-boundary point k = (0.5, 0, 0), is weak: its Kane energy 2|p|²/m is 0.02 eV, as a mean over polarisations. The first transition at that point whose mean Kane energy is 1 eV or more lies 1.05 eV higher.", "Some polarisation reaches 1 per μm at 4.23 eV, and at 4.67 eV all of them do, a spread of 0.44 eV. The first polarisation lies perpendicular to the ab plane and the last at 31° from c, 49° apart.", "Up to 11 eV, the mean ε₂, smoothed by 0.1 eV, has peaks of 4.0 at 5.3 eV, 2.5 at 6.5 eV, 2.8 at 8.3 eV and 1.1 at 9.4 eV.", "The remaining notes are on the crystal's structure and ground state.", "Its volume ends 9% smaller than in the measured structure from which it began. The calculation leaves out thermal and zero-point expansion.", "Another structure of this formula, a measured one (COD 2236849) in space group P2_1/c too, made of separate C₆H₈N₂ molecules whose atoms are bonded differently, lies 43 meV per atom below the crystal."]}, "run_times": {"this_property": ["HSE06 single point with band energies (32 atoms, 50 k-points, bands at 6 k-points): 18 s on 16 vCPUs (AMD EPYC).", "r²SCAN+rVV10 single point with independent-particle optics (32 atoms, 60 k-points, 30-point k-mesh for the optics, 113 bands, k·p interpolation between the k-points): 18 s on 16 vCPUs (AMD EPYC).", "r²SCAN+rVV10 single point with independent-particle optics (32 atoms, 60 k-points, 1 k-point for the optics, 44 empty bands): 11 s on 16 vCPUs (AMD EPYC).", "Together these used 13 vCPU-minutes."]}}